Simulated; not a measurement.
{"formula": "MgHg3Te4", "space_group": "I-42m", "property": "relaxed structure and formation energy", "method": {"name": "r²SCAN+rVV10", "program": "our DFT code", "known_error": "On compounds with a large volume per atom in our tests, it missed measured formation enthalpies by 0.06 eV per atom and volumes by 1.7% on average. Its competing phases and elements may have used any of our builds. Put on one zero, their energies agreed within 0.13 meV per atom in nine of ten, but about one magnetic run in fifty ended in another state."}, "notes": ["A learned potential took the relaxation's first steps, and DFT finished it. No distortion of lower symmetry was looked for, except any that an order of spins or orbitals brings, so the crystal may be unstable against one.", "The values with spin–orbit coupling rest on a further run, with no atom moved. All the others leave it out. In our tests on six compounds, our DFT code and VASP differed by 0.01 eV per atom on average in the coupling's effect on the formation energy.", "The hull is built from a list of measured and predicted phases of these elements, in the same method. Most of those were relaxed by a learned potential and then loosely by DFT, which in a few left the potential's cell as it was.", "A label such as Hg1 counts that element's sites, in the structure's order.", "The formation energy is relative to hcp Mg, solid Hg and trigonal Te.", "Our list of phases has no other structure of this formula, so none was compared.", "Its two gaps alone don't show whether spin–orbit coupling has inverted the bands.", "With spin–orbit coupling a gap in r²SCAN+rVV10 is usually too narrow, unless the bands are inverted, so it needn't be nearer the real one than the gap without."], "caution": "Some of these results are doubtful; see the notes after them.", "structure": {"cell": {"a": 6.502, "c": 13.008}, "sites": [["Mg", "2a", 0, 0, 0], ["Hg", "2b", 0, 0, 0.5], ["Hg", "4d", 0, 0.5, 0.25], ["Te", "8i", 0.2471, 0.2471, 0.1236]], "relaxed_in": "r²SCAN+rVV10", "before_relaxation": {"source": "a calculated one from the Alexandria database", "space_group": "I-42m", "cell": {"a": 6.61, "c": 13.211}, "sites": [["Mg", "2a", 0, 0, 0], ["Hg", "2b", 0, 0, 0.5], ["Hg", "4d", 0, 0.5, 0.25], ["Te", "8i", 0.2464, 0.2464, 0.1233]]}}, "values": {"formation_energy_eV_per_atom": -0.365, "energy_above_hull_meV_per_atom": 13, "cohesive_energy_eV_per_atom": 2.12, "band_gap_eV": 0.41, "gap_is_direct": true, "least_direct_gap_eV": 0.41, "density_g_per_cm3": 6.86, "volume_Å3_per_atom": 34.38, "magnetic_order": "none", "formation_energy_with_spin_orbit_eV_per_atom": -0.376, "band_gap_with_spin_orbit_eV": 0.17, "least_direct_gap_with_spin_orbit_eV": 0.17, "dimensions_of_bonding": 3, "is_polar": false, "nearest_neighbours_Å": {"Mg–Te": 2.78, "Hg–Te": 2.83}, "neighbours": {"Mg": "4 Te at 2.78 Å [MgTe₄ tetrahedron]", "Hg1": "4 Te at 2.83 Å [HgTe₄ tetrahedron]", "Hg2": "4 Te at 2.83 Å [HgTe₄ tetrahedron]", "Te": "1 Mg at 2.78 Å and 3 Hg at 2.83 Å"}, "lowest_mixture_of_other_formulas": [{"formula": "HgTe", "space_group": "F-43m", "share_of_atoms": 0.75, "formation_energy_eV_per_atom": -0.161, "structure_is_from": "the Materials Project"}, {"formula": "MgTe", "space_group": "P6_3mc", "share_of_atoms": 0.25, "formation_energy_eV_per_atom": -1.029, "structure_is_from": "the Materials Project"}], "energy_above_that_mixture_meV_per_atom": 13}, "notes_on_the_results": {"notes": ["With a gap as narrow as this crystal's, r²SCAN+rVV10 can put the wrong valley lowest, as it does in Ge.", "Through its 4 Te, Mg shares corners with 12 Hg. Through its 4 Te, each Hg shares corners with 4 Mg and 8 Hg (Hg–Te–Hg 109°).", "The relaxed crystal is itself among the listed phases, one from Alexandria.", "No moments survive from a start with parallel spins.", "The band gap is direct, at Γ.", "In r²SCAN+rVV10, a gap as narrow as this crystal's is often half the real one, or less."]}, "run_times": {"relaxation_and_ground_state": ["The learned potential PET-MAD, first guess at the structure, which DFT may not use (8 atoms): 14 s on 4 vCPUs (AMD EPYC).", "Our DFT code, r²SCAN+rVV10 single point, 4 runs (8 atoms): from 12 s (75 k-points) to 23 s (32 k-points, spin-polarised) on 4 vCPUs (AMD EPYC), summing to 66 s.", "Our DFT code, r²SCAN+rVV10 relaxation (8 atoms, 75 k-points, 5 steps): 28 s on 4 vCPUs (AMD EPYC).", "Our DFT code, r²SCAN+rVV10 single point with band energies, 2 runs (8 atoms, 75 k-points): 11 s (bands at 3 k-points) and 27 s (bands at 61 k-points) on 4 vCPUs (AMD EPYC).", "Our DFT code, r²SCAN+rVV10+SOC single point with band energies, 2 runs (8 atoms, 75 k-points): 14 s (bands at 7 k-points) and 20 s (with a search for the band edges over many further k-points) on 16 vCPUs.", "Together these used 19 vCPU-minutes."]}}